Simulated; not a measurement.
{"formula": "ZnSb2O3Br2", "space_group": "P-1", "property": "band gap", "method": {"name": "HSE06, without phonons or spin–orbit coupling, but for the values that name the coupling", "program": "dft", "known_error": "In our tests on 31 oxides and halides of Zn, Cd, Ga, In, Ge, Sn or Sb, HSE06's gap was nearly always narrower than the measured one, by 0.55 eV on average."}, "notes": ["HSE06's band edges were sought on its k-mesh, at points where the ground state's bands lie at or near their edges, and where its own levels pointed to a narrower gap. So a place that symmetry doesn't fix is usually taken from those bands, and is only rough.", "The change that spin–orbit coupling makes to the gap is from HSE06 made self-consistent with it.", "Coordinates of k are in the reciprocal axes of the conventional cell."], "structure": {"cell": {"a": 5.148, "b": 8.174, "c": 8.145, "alpha": 84.11, "beta": 89.7, "gamma": 82.89}, "sites": [["Zn", "2i", 0.0358, 0.4967, 0.2521], ["Sb", "2i", 0.4115, 0.6946, 0.9484], ["Sb", "2i", 0.4134, 0.695, 0.5118], ["O", "2i", 0.2647, 0.6291, 0.7374], ["O", "2i", 0.2783, 0.4808, 0.4413], ["O", "2i", 0.2797, 0.481, 0.0647], ["Br", "2i", 0.1491, 0.2132, 0.7819], ["Br", "2i", 0.2797, 0.1245, 0.2907]], "relaxed_in": "r²SCAN+rVV10", "starting_structure": "a calculated one from the Open Quantum Materials Database"}, "values": {"band_gap_eV": 3.71, "gap_type": "indirect", "valence_top_at": "near k = (0.46, 0.55, −0.18)", "conduction_bottom_at": "zone-boundary point k = (0.5, 0, 0)", "least_direct_gap_eV": 3.81, "least_direct_gap_at": "near k = (0.5, 0.14, 0.04)", "band_gap_with_spin_orbit_eV": 3.64, "least_direct_gap_with_spin_orbit_eV": 3.74}, "ground_state": {"method": "r²SCAN+rVV10", "program": "dft", "energy_above_hull_meV_per_atom": 0, "band_gap_eV": 3.11, "band_gap_with_spin_orbit_eV": 3.05, "magnetic_order": "none"}, "run_times": {"this_property": ["HSE06 single point with band energies, 2 runs (16 atoms): 9 s (12 k-points, bands at 3 k-points) and 39 s (18 k-points, bands at 10 k-points) on 16 vCPUs.", "HSE06+SOC single point with band energies (16 atoms, 12 k-points, bands at 3 k-points): 60 s on 16 vCPUs (AMD EPYC).", "Together these used 29 vCPU-minutes."]}}